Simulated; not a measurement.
{"formula": "Pb5Zr2Ti3O15", "space_group": "Pmm2", "property": "surface energy and band edges", "of": {"face": "(0 1 1)", "terminations": ["ZrO2, with O at 0.44 Å and Pb at 0.63 Å beneath it as cut", "Pb, with O at 0.29 Å beneath it as cut"]}, "method": {"name": "r²SCAN on a slab", "program": "dft"}, "notes": ["The cut breaks 13.6 Pb–O (2.46 to 2.84 Å), 2.5 Zr–O (1.96 Å) and 1.2 Ti–O (1.94 Å) bonds per nm², for the two new faces together.", "The slab's two sides differ, so its energy and stress are their means, and any pair of numbers is in the order of the terminations.", "The slab is bare and stoichiometric. A learned potential (PET-OMat) chose its cut.", "The values leave out spin–orbit coupling.", "The remaining notes are on the crystal's structure and ground state.", "The gap in r²SCAN is typically 20 to 30% too narrow, by our tests."], "caution": "Some of these results are doubtful; see the notes after them.", "structure": {"cell": {"a": 3.986, "b": 19.749, "c": 4.356}, "sites": [["Pb", "1a", 0, 0, 0], ["Pb", "2g", 0, 0.2096, -0.0001], ["Pb", "2g", 0, 0.4034, -0.0016], ["Zr", "2h", 0.5, 0.1049, 0.4406], ["Ti", "1d", 0.5, 0.5, 0.447], ["Ti", "2h", 0.5, 0.3066, 0.4475], ["O", "1b", 0, 0.5, 0.3573], ["O", "1c", 0.5, 0, 0.3588], ["O", "1d", 0.5, 0.5, 0.8467], ["O", "2g", 0, 0.1051, 0.3404], ["O", "2g", 0, 0.3064, 0.3561], ["O", "2h", 0.5, 0.1039, 0.89], ["O", "2h", 0.5, 0.2108, 0.3495], ["O", "2h", 0.5, 0.3062, 0.8479], ["O", "2h", 0.5, 0.4034, 0.3455]], "relaxed_in": "r²SCAN", "starting_structure": "a calculated one from the Materials Project", "slab": {"atoms": 125, "thickness_A": 21.3, "surface_cell": {"a": 3.99, "b": 20.22, "gamma": 90.0}}}, "values": {"mean_surface_energy_J_per_m2": null, "ionisation_energy_eV": null, "electron_affinity_eV": null}, "ground_state": {"method": "r²SCAN", "program": "dft", "energy_above_hull_meV_per_atom": 27, "magnetic_order": "none"}, "notes_on_the_results": {"notes": ["As cut, the slab has an electric field inside, from a polar cut or from charge that passes between its sides, and it wasn't relaxed. Another termination of this face needn't have one. Such a field tilts a slab's levels, and makes its energy depend on its thickness. So its figures are unreliable, and none is given as a value."], "on_the_method": {"known_error": "None applies, since it gives no value."}}, "run_times": {"this_property": ["The learned potential PET-OMat, first guess at the structure, which DFT may not use (25 atoms): 10 s on 4 vCPUs (AMD EPYC).", "The learned potential PET-OMat, screening and relaxations of candidate slabs, 4 runs (at most 128 atoms): from 90 s (1 face) to 8.7 min (14 faces) on 16 vCPUs (AMD EPYC), summing to 15 min.", "r²SCAN single point, 19 runs: from 15 s (75 atoms, 3 k-points, cell with vacuum) to 8.8 min (125 atoms, 42 k-points, cell with vacuum) on 16 vCPUs (AMD EPYC), summing to 48 min.", "r²SCAN single point, 4 runs: from 22 s (25 atoms, 42 k-points) to 50 s (50 atoms, 8 k-points, cell with vacuum) on 4 vCPUs (AMD EPYC), summing to 2.2 min.", "r²SCAN relaxation in a fixed cell, 5 runs (cell with vacuum): from 36 s (50 atoms, 10 k-points, 9 steps) to 88 s (100 atoms, 10 k-points, 9 steps) on 16 vCPUs (AMD EPYC), summing to 4.8 min.", "r²SCAN single point with band energies, 2 runs (cell with vacuum): 2.5 min (125 atoms, 10 k-points, bands at 15 k-points) and 2.7 min (100 atoms, 18 k-points, bands at 26 k-points) on 16 vCPUs (AMD EPYC).", "r²SCAN single point with band energies, 2 runs (25 atoms, 30 k-points, bands at 1 k-point): 17 to 18 s each on 4 vCPUs (AMD EPYC).", "HSE06 single point with band energies (25 atoms, 30 k-points, bands at 5 k-points): 51 s on 16 vCPUs (AMD EPYC).", "HSE06 single point, 2 runs (cell with vacuum): 1.9 min (50 atoms, 8 k-points) and 2.2 min (75 atoms, 3 k-points) on 16 vCPUs (AMD EPYC).", "Together these used 21 vCPU-hours.", "These runs were for 7 cuts of its faces together."]}}